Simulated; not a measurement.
{"formula": "Rb3MnBr5", "space_group": "I4/mcm", "property": "altermagnetism and spin splitting", "method": {"name": "r²SCAN+U+rVV10 (U = 1.7 eV on Mn)", "program": "dft", "known_error": "Its classing of a given order agreed with a second analysis for all 137 antiferromagnets in our tests, so it is as sure as the calculated order and structure."}, "notes": ["These values belong to the calculated collinear order, which may well not be the real one, and another order would have others.", "The remaining notes are on the crystal's structure and ground state.", "In our tests on five chlorides and bromides, the gap in r²SCAN with a U was up to 1.5 eV too narrow.", "r²SCAN+U+rVV10 can choose the wrong magnetic order, or give one to a crystal that really has none."], "caution": "The crystal's structure or ground state is in some doubt; see the notes after the results.", "structure": {"cell": {"a": 9.023, "c": 15.232}, "sites": [["Rb", "4a", 0, 0, 0.25], ["Rb", "8h", 0.1539, 0.6539, 0], ["Mn", "4b", 0, 0.5, 0.25], ["Br", "4c", 0, 0, 0], ["Br", "16l", 0.1541, 0.6541, 0.3504]], "relaxed_in": "r²SCAN+U+rVV10 (U = 1.7 eV on Mn)", "starting_structure": "a calculated one from the Materials Project"}, "values": {"is_altermagnet": false, "largest_spin_moment_within_a_sphere_μB": 4.39}, "ground_state": {"method": "r²SCAN+U+rVV10", "program": "dft", "energy_above_hull_meV_per_atom": 13, "magnetic_order": "antiferromagnetic", "kind_of_order_is_decided_in_this_method": false}, "notes_on_the_results": {"notes": ["In the calculated order, spins are opposed in all of the Mn–Mn pairs at 6.38 Å and in all at 7.62 Å. The real crystal's pattern can be another.", "It isn't an altermagnet, since an inversion takes one spin's atoms to the other's, which makes the two spins' bands the same at every k-point. None of the orders that were searched is one.", "The remaining notes are on the crystal's structure and ground state.", "The magnetic order is undecided, since the lowest states are too close to rank with confidence.", "The gap depends on the order: in r²SCAN+U+rVV10 and on the same k-points, another state, with a net moment of 5.0 μB per formula unit, has a gap that is 0.15 eV narrower."]}}